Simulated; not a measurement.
{"formula": "La2ZrS5", "space_group": "Pnma", "property": "electronic permittivity and Born charges", "method": {"name": "HSE06 perturbation theory, with the ions held, on the structure from r²SCAN", "program": "dft", "known_error": "In our tests of HSE06 on 19 crystals without moments, the electronic permittivity was typically 2% from the measured one, and at worst 35% too low."}, "notes": ["The indices and the reflectance, at normal incidence, hold well below the gap and above the vibrations, and the polarisability is by Clausius and Mossotti's relation. A single permittivity is a mean over directions, and the single index and the reflectance follow from the mean electronic permittivity. The principal indices are listed lowest first, and the birefringence is their spread.", "Tensors have x along a and y in the plane of a and b, and a Born tensor is that of the atom at its site's listed position, with a row for each direction of the field. An element's sites are numbered in the structure's order.", "The structure's stability wasn't tested in HSE06.", "The remaining notes are on the crystal's structure and ground state.", "The gap in r²SCAN is typically 20 to 30% too narrow, by our tests."], "caution": "Some of these results are doubtful; see the notes after them.", "structure": {"cell": {"a": 11.599, "b": 8.224, "c": 7.445}, "sites": [["La", "8d", 0.1724, 0.0013, 0.0529], ["Zr", "4c", 0.0093, 0.25, 0.5729], ["S", "4c", 0.0046, 0.25, 0.9417], ["S", "4c", 0.19, 0.25, 0.3576], ["S", "4c", 0.2932, 0.25, 0.8368], ["S", "8d", 0.0762, 0.5339, 0.6739]], "relaxed_in": "r²SCAN", "starting_structure": "a measured one from the Crystallography Open Database"}, "values": {"electronic_permittivity": 7.65, "refractive_index": 2.77, "principal_refractive_indices": [2.732, 2.736, 2.827], "birefringence": 0.095, "reflectance_below_the_gap": 0.22, "electronic_polarisability_Å3_per_formula_unit": 29.2, "electronic_permittivity_tensor": [[7.49, 0, 0], [0, 7.99, 0], [0, 0, 7.46]], "born_charges_e": [{"site": "La", "mean": 4.19, "tensor": [[4.34, 0.2, -0.06], [-0.06, 4.19, -0.32], [0.05, -0.34, 4.03]]}, {"site": "Zr", "mean": 4.68, "tensor": [[4.31, 0, -0.39], [0, 5.86, 0], [-0.63, 0, 3.89]]}, {"site": "S1", "mean": -2.63, "tensor": [[-2.79, 0, -0.23], [0, -2.89, 0], [-0.32, 0, -2.2]]}, {"site": "S2", "mean": -2.66, "tensor": [[-2.43, 0, 0.15], [0, -2.73, 0], [0.15, 0, -2.82]]}, {"site": "S3", "mean": -2.68, "tensor": [[-2.9, 0, 0.27], [0, -2.79, 0], [-0.19, 0, -2.35]]}, {"site": "S4", "mean": -2.55, "tensor": [[-2.44, -0.02, -0.25], [-0.08, -2.91, 0.36], [-0.12, 0.23, -2.29]]}]}, "ground_state": {"method": "r²SCAN", "program": "dft", "energy_above_hull_meV_per_atom": 0, "magnetic_order": "none"}, "notes_on_the_results": {"notes": ["Where the gap without exact exchange is narrow or closed, as it is here, HSE06's electronic permittivity can be far off."]}, "run_times": {"this_property": ["HSE06 single point (32 atoms, 18 k-points): 1.8 min on 16 vCPUs (Intel Xeon).", "HSE06 DFPT permittivity and Born charges with their ground state (32 atoms, 18 k-points, further k-points of its own for the field's response): 4.7 min on 32 vCPUs (Intel Xeon).", "Together these used 3.0 vCPU-hours."]}}